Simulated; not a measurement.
{"formula": "Rb2HgNbBr6", "space_group": "R-3m", "property": "orbital make-up of the electronic states", "method": {"name": "r²SCAN+rVV10, with Löwdin's projections of the states", "program": "our DFT code", "known_error": "In our tests on 61 crystals, our DFT code and VASP agreed within 0.05 eV on a centre and 1 point on a share nine times in ten, but another choice of orbitals often changes a share by 10 to 60% of itself, and typically moves a centre by 0.1 eV, or by 0.3 for an early metal's d and 0.7 for a metal's p."}, "notes": ["Our DFT code projects the states on free atoms' orbitals, made orthogonal by Löwdin's method, and our own script averages over energy, so counts and shares are approximate.", "A shell's centre is the mean energy of the middle 80% of its filled states, over all its element's atoms, and its marks are the means around their 10% and 90% points. Its count includes its share of the bonds, so a formally empty shell has one too.", "Energies are from the valence-band top, and states are counted down to −17 eV. A shell may have gaps between its marks, so its centre is a mean and needn't be a level. Weight in a distant band can pull a mark far out, and the centre too.", "The shares of the highest filled and the lowest empty state are means over any states that are degenerate with them. Those within 0.3 eV can differ, since a flatter band nearby can outweigh that state.", "The rest of the states lies in shells that aren't named, such as most elements' outer s, or in no orbital, as between the atoms. Most metals' empty p shells aren't projected on, so their neighbours' counts and shares take in part of that weight.", "These states are calculated without spin–orbit coupling, which would split Br 4p, Hg 5d and Rb 4p.", "The remaining notes are on the crystal's structure and ground state.", "Without a U, the gap in r²SCAN+rVV10 of a compound with moments on an open d shell can be several times too narrow.", "r²SCAN+rVV10 can choose the wrong magnetic order, or give one to a crystal that really has none."], "caution": "The crystal's structure or ground state is in some doubt; see the notes after the results.", "values": {"filled_shells": {"Rb 4p": {"electrons_per_atom": 6.0, "centre_eV": -11.3, "lower_mark_eV": -11.4, "upper_mark_eV": -11.2}, "Hg 5d": {"electrons_per_atom": 10.0, "centre_eV": -5.19, "lower_mark_eV": -5.3, "upper_mark_eV": -5.0}, "Nb 4d": {"electrons_per_atom": 3.7, "centre_eV": null, "lower_mark_eV": null, "upper_mark_eV": -0.2}, "Br 4p": {"electrons_per_atom": 5.4, "centre_eV": -3.27, "lower_mark_eV": -4.7, "upper_mark_eV": -2.1}}, "shares_within_0.3_eV_of_the_valence_band_top_percent": {"Nb 4d": 67, "Br 4p": 29, "the rest": 4}, "shares_within_0.3_eV_of_the_conduction_band_bottom_percent": {"Nb 4d": 72, "Br 4p": 23, "the rest": 5}, "shares_of_the_highest_filled_state_percent": {"Nb 4d": 65, "Br 4p": 33, "the rest": 2}, "shares_of_the_lowest_empty_state_percent": {"Nb 4d": 75, "Br 4p": 18, "the rest": 7}, "other_spins_edge_below_the_valence_band_top_eV": 1.02, "other_spins_edge_above_the_conduction_band_bottom_eV": 0.44, "top_and_bottom_have_opposite_spins": false}, "structure": {"cell": {"a": 7.367, "c": 53.195}, "sites": [["Rb", "6c", 0, 0, 0.1416], ["Rb", "6c", 0, 0, 0.3087], ["Hg", "6c", 0, 0, 0.4162], ["Nb", "3a", 0, 0, 0], ["Nb", "3b", 0, 0, 0.5], ["Br", "18h", 0.1639, 0.8361, 0.0284], ["Br", "18h", 0.1641, 0.8359, 0.4716]], "relaxed_in": "r²SCAN+rVV10", "starting_structure": "a calculated one from the Alexandria database"}, "ground_state": {"method": "r²SCAN+rVV10", "program": "our DFT code", "energy_above_hull_meV_per_atom": 113, "magnetic_order": "ferromagnetic", "kind_of_order_is_decided_in_this_method": false}, "notes_on_the_results": {"notes": ["Part of Nb 4d lies far down, among the s bands, which pull its lower mark down to −9.2 eV, and can pull its centre too, which comes out at −3.77 eV, so neither is given as a value.", "The highest energy at which Rb 4p holds most of the states is −11.21 eV, and the next band begins 5.65 eV above that.", "The remaining notes are on the crystal's structure and ground state.", "The crystal's strongest bonds, judged by their lengths, formed layers before its relaxation, and now form a three-dimensional network.", "The magnetic order is undecided, since the lowest states are too close to rank with confidence. The spins lie 7.3 Å or more apart and hardly couple, so they would be paramagnetic at all but the lowest temperatures.", "A distortion to a lower symmetry strains the crystal by up to 2.4% and shifts atoms by up to 0.10 Å, which is averaged out in the structure that is given."]}, "run_times": {"this_property": ["Our DFT code, r²SCAN+rVV10 single point with density of states (20 atoms, 50 k-points, 324-point k-mesh for the density of states, spin-polarised): 14 min on 16 vCPUs (Intel Xeon)."]}}